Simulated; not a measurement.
{"formula": "Li4IrO5", "space_group": "I4/m", "property": "relaxed structure and formation energy", "method": {"name": "r²SCAN", "program": "our DFT code", "known_error": "On oxides and halides in our tests, it missed measured formation enthalpies by 0.07 eV per atom and volumes by 1% on average. Its competing phases and elements may have used any of our builds. Put on one zero, their energies agreed within 0.13 meV per atom in nine of ten, but about one magnetic run in fifty ended in another state."}, "notes": ["A learned potential took the relaxation's first steps, and DFT finished it. No distortion of lower symmetry was looked for, except any that an order of spins or orbitals brings, so the crystal may be unstable against one.", "The values with spin–orbit coupling rest on a further run, with no atom moved and the spins started along c. All the others leave it out. In our tests on six compounds, our DFT code and VASP differed by 0.01 eV per atom on average in the coupling's effect on the formation energy.", "The hull is built from a list of measured and predicted phases of these elements, in the same method. Most of those were relaxed by a learned potential and then loosely by DFT, which in a few left the potential's cell as it was.", "In our tests the cohesive energies of 22 transition metals missed by 0.4 eV per atom on average, and a compound carries its elements' errors in proportion.", "A label such as O1 counts that element's sites, in the structure's order.", "The formation energy is relative to bcc Li, fcc Ir and O₂ molecules.", "A non-collinear magnetic order, of which none was calculated, may be lower.", "Its gap is called direct or indirect in the zone of the magnetic cell, which is 4 times as large as the crystal's primitive cell and folds its bands.", "With spin–orbit coupling a gap in r²SCAN is usually too narrow, so it needn't be nearer the real one than the gap without.", "The magnetic orders were compared without spin–orbit coupling, which is strong on Ir, and can change which is lowest.", "r²SCAN can choose the wrong magnetic order, or give one to a crystal that really has none."], "caution": "Some of these results are doubtful; see the notes after them.", "structure": {"cell": {"a": 6.617, "c": 3.938}, "sites": [["Li", "8h", 0.1874, 0.394, 0], ["Ir", "2a", 0, 0, 0], ["O", "2b", 0, 0, 0.5], ["O", "8h", 0.0885, 0.7242, 0]], "relaxed_in": "r²SCAN", "before_relaxation": {"source": "a calculated one from the Open Quantum Materials Database", "space_group": "I4/m", "cell": {"a": 6.612, "c": 3.935}, "sites": [["Li", "8h", 0.1865, 0.3977, 0], ["Ir", "2a", 0, 0, 0], ["O", "2b", 0, 0, 0.5], ["O", "8h", 0.0937, 0.7211, 0]]}}, "values": {"formation_energy_eV_per_atom": -1.636, "energy_above_hull_meV_per_atom": 54, "cohesive_energy_eV_per_atom": 4.4, "band_gap_eV": 0.64, "gap_is_direct": true, "least_direct_gap_eV": 0.64, "density_g_per_cm3": 5.78, "volume_Å3_per_atom": 8.62, "magnetic_order": "antiferromagnetic", "kind_of_order_is_decided_in_this_method": true, "net_moment_μB_per_formula_unit": 0.0, "formation_energy_with_spin_orbit_eV_per_atom": -1.647, "band_gap_with_spin_orbit_eV": 0.45, "dimensions_of_bonding": 3, "is_polar": false, "nearest_neighbours_Å": {"Ir–O": 1.92, "Li–O": 1.99}, "neighbours": {"Li": "6 O at 1.99 to 2.28 Å [LiO₆ octahedron, uneven bonds, angles 82 to 98°]", "Ir": "6 O (4 at 1.92 and 2 at 1.97 Å) [IrO₆ octahedron]", "O1": "2 Ir at 1.97 Å (180° apart) and 4 Li at 2.18 Å", "O2": "1 Ir at 1.92 Å and 5 Li (3 at 1.99, 1 at 2.10 and 1 at 2.28 Å)"}, "shortest_distances_of_other_pairs_Å": {"Li–Li": 2.82, "Li–Ir": 2.89, "Ir–Ir": 3.94}, "lowest_mixture_of_other_formulas": [{"formula": "Li5IrO6", "space_group": "C2/m", "share_of_atoms": 0.6, "formation_energy_eV_per_atom": -1.667, "structure_is_from": "Alexandria"}, {"formula": "Li3IrO4", "space_group": "C2/m", "share_of_atoms": 0.4, "formation_energy_eV_per_atom": -1.658, "structure_is_from": "OQMD"}], "energy_above_that_mixture_meV_per_atom": 27}, "notes_on_the_results": {"notes": ["Through its 6 O, Li shares edges with 9 Li and 3 Ir, and corners with 5 Li (Li–O–Li 164 to 180°) and 1 Ir. Through its 6 O, Ir shares edges with 12 Li, and corners with 4 Li and 2 Ir (Ir–O–Ir 180°).", "The crystal lies 54 meV per atom above another structure of this formula, one built by analogy with a form of Li₄MoO₅, in space group P-1. That structure has a formation energy of −1.690 eV per atom and 8.8 Å³ per atom, and is listed with 20 atoms in its primitive cell. On its own mesh of k-points, that structure's gap is 0.9 eV in r²SCAN (a full calculation may find another magnetic order, and a gap that differs by about 1 eV).", "The relaxed crystal is itself among the listed phases, one from OQMD.", "In its magnetic order, a distortion shifts atoms by up to 0.01 Å, which is averaged out in the structure that is given.", "Without a U, the gap in r²SCAN of a compound with moments on an open d shell can be several times too narrow."]}, "run_times": {"relaxation_and_ground_state": ["The learned potential PET-MAD, first guess at the structure, which DFT may not use (10 atoms): 13 s on 4 vCPUs (AMD EPYC).", "Our DFT code, r²SCAN single point, 14 runs: from 3 s (10 atoms, 384 k-points, spin-polarised, light settings) to 80 s (20 atoms, 320 k-points, spin-polarised) on 4 vCPUs, summing to 6.1 min.", "Our DFT code, r²SCAN relaxation, 2 runs (spin-polarised): 14 s (10 atoms, 500 k-points, 8 steps) and 60 s (40 atoms, 64 k-points, 6 steps) on 4 vCPUs.", "Our DFT code, r²SCAN relaxation (20 atoms, 120 k-points, spin-polarised, 6 steps): 20 s on 16 vCPUs (Intel Xeon).", "Our DFT code, r²SCAN single point with band energies, 2 runs (40 atoms, 160 k-points, spin-polarised): 25 s (bands at 21 k-points) and 28 s (bands at 68 k-points) on 16 vCPUs (Intel Xeon).", "Our DFT code, r²SCAN single point with band energies (40 atoms, 36 k-points, bands at 13 k-points, spin-polarised): 14 s on 4 vCPUs (AMD EPYC 9R45).", "Our DFT code, r²SCAN+SOC single point with band energies (40 atoms, 36 k-points, bands at 13 k-points): 68 s on 4 vCPUs (AMD EPYC 9R45).", "Our DFT code, r²SCAN+SOC single point with band energies (40 atoms, 36 k-points, with a search for the band edges over many further k-points): 34 s on 16 vCPUs (Intel Xeon).", "Together these used 64 vCPU-minutes."]}}